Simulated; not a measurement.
{"defect": "a dangling bond on Si, backed by three Si (a centre of the Pb family)", "passivant": "F", "place": "1.0 Å into the Si₀.₇₅Ge₀.₂₅ from interface 1, strained Si₀.₇₅Ge₀.₂₅(110) under SiO₂", "stack": "SiO₂ on strained Si₀.₇₅Ge₀.₂₅(110)", "series": ["one dangling bond's passivants (at H121, a dangling bond on Si, backed by three Si (a centre of the Pb family)) in a stack of SiO₂ on strained Si₀.₇₅Ge₀.₂₅(110), by the passivant", "F on the dangling bonds in a stack of SiO₂ on strained Si₀.₇₅Ge₀.₂₅(110)"], "model": "The clean cell has 231 atoms and is 10.9 × 11.5 Å in the plane. It repeats 19 Å of Si₀.₇₅Ge₀.₂₅ and 12 Å of amorphous SiO₂, with no vacuum. In the plane the Si₀.₇₅Ge₀.₂₅ has r²SCAN's lattice constant of Si (a = 5.444 Å). The alloy has its share of Ge in each plane, at random, but its atoms that bond to the film's anions are all Si, and so are those that bear H. Its band edges are those of a 16-atom cell, which in r²SCAN lay within 0.06 eV (about 10% of the gap) of the mean of six random 64-atom ones. The film is one small, fully bonded network of about 2.3 g/cm³, which stands in for the glass. The channel's atoms with one, two and three bonds to O number 10, 1 and 0 at interface 1, and 10, 0 and 0 at interface 2. The cell has the bonds of a model of SiO₂ on Si(110). That is one of 48 networks that were annealed by switching bonds under a model of springs, with six H atoms on chosen sorts of site. The learned potential PET-MAD relaxed the lowest, and r²SCAN chose among eight for a low energy, a clean gap, a small field in the channel and a usual density. The cell was aged until 47 anneals and pushes with PET-MAD proposed nothing that r²SCAN put 0.01 eV lower. r²SCAN then relaxed its atoms and its period. A real interface has many local structures, and this is only one.", "method": "Plane-wave PAW DFT in our DFT code, with waves that fade out about a cutoff of 510 eV and end at 561, the one k-point (¼, ¼, ¼) and 0.01 eV of Gaussian smearing. The meta-GGA r²SCAN and the screened hybrid HSE06 each relaxed all the atoms, at a fixed lattice. The learned potential PET-MAD, which knows no charge, relaxed 10 starts of the bare defect and 40 with the passivant, and proposed their forms. Rough neutral single points, and then the relaxed states' orbitals, suggested which charges could be stable with the Fermi level between about -1.6 and 2.5 eV on HSE06's scale below. No charge past ±4 was tried, nor past ±2 in a cell that differs from the clean one only by an O atom or an added H. r²SCAN relaxed the likeliest forms, and any that were built by rule, with the charge +1, 0 or −1 when bare and 0 with the passivant. In each charge that the passivated one held, it also relaxed any new form among the lowest two that another learned potential found from those forms and 32 or more distortions. For the passivated defect that search had two rounds, whose starts and forms are counted together, repeats included. The second had more and other distortions, and handed up to twice as many forms to r²SCAN. HSE06 relaxed the lowest of them, and further starts. Each charge's lowest state was then solved again with a free spin and a search for lower electronic states. A charge counts only if it stays at the defect, and its periodic images are removed by this study's own solution of Komsa and Pasquarello's model for layered dielectrics. The single points are only of the charges that HSE06 holds. So small a cell can't show a shallow level. A layer's band edges are calculated apart, in the same functional on a k-mesh, and lined up by the potential at its inner atoms. They are the bulk material's, and lack a thin layer's confinement, though a monolayer's are those of the lone sheet. A crystal's have r²SCAN's shift from spin–orbit coupling, which nothing else has, and a glass's lie in the tails of its bands. No energy has vibrations or temperature.", "known_errors": "Against 10 measured activation energies of H₂'s reaction with dangling bonds and of the H's loss, with zero-point terms, HSE06 was 0.35 eV off on average (16% of their size). That missed our marks, but beat predicting no change between like cases. The others' mean misses were: HISS 0.36 eV (17%), r²SCAN 0.39 eV (18%). At the Si and Ge of a channel, its barriers counted from H₂ in the gas were on average 0.33 eV too low (21%), and its energies to free an H atom 0.48 eV too high (18%). Some of the measured barriers count from H₂ dissolved in the oxide, which could move that first error by 0.1 eV (6%) either way. Those are all in Si, SiGe, SiC or SiO₂, and no other material's, passivant's or step's energy was checked. r²SCAN's anharmonic X–H stretches were on average 2.6% from 12 measured ones, some of them on free surfaces. That failed our check, as it did no better between like cases than predicting no change. Against 10 measured levels of dangling bonds at Si and SiC under SiO₂, HSE06 was 0.58 eV off on average (28% of the gap). That failed our check, as it did no better between like cases than predicting no change. On Si its +1/0 levels were on average 0.31 eV too low (28%), and its 0/−1 levels 0.13 eV too high (12%). On SiC those of a C adatom over a second-layer C, which may not be the measured centre, were 2.01 eV too high (62%). Against 46 measured levels of main-group defects in bulk crystals, placed in the middle of such stacks' channels, HSE06 gave a value for 43, and was 0.13 eV off on average (7% of the gap). That missed our marks, but beat predicting no change between like cases. Against 24 measured levels of transition metals placed likewise, HSE06 was 0.18 eV off on average (13% of the gap). That passed our check. Against 9 measured levels in insulators, which are less surely assigned, HSE06 gave a value for 7, and was 0.54 eV off on average (8% of the insulator's calculated gap), mostly too low. That missed our marks, but beat predicting no change between like cases. Against 36 measured valence offsets at insulators, HSE06 was 0.73 eV off on average (36% of their size), mostly too low. That missed our marks, but beat predicting no change between like cases. HSE06's isotropic hyperfine couplings were a median of 22% from 9 measured ones. That missed our marks, but beat predicting no change between like cases. A 4×4 k-mesh moved r²SCAN's formation energies of seven defects by up to 0.03 eV (about 1%) in a stack on Si that is 12 Å wide, and a Si vacancy's by 0.18 eV (about 5%) in one of 11 Å. The search for forms had one round unless the method says two, and it can miss a lower one, above all in a glass. After one round, a harder search put some charge over 0.1 eV lower in r²SCAN in 18 of 70 random defects, by 0.55 eV on average (19% of those formation energies) and up to 1.3. After two, a third round did so in 8 of 50 others, by 0.47 eV on average (23% of those formation energies) and up to 1.0. A state with fewer than two unpaired electrons had our DFT code's light search for lower electronic states, and its standard one lowered none of 180 such states. In 139 defects, VASP's r²SCAN levels on the same structures differed by 0.02 eV on average (0.8% of the first layer's HSE06 gap). In 73 cases drawn at random, a wider search from another seed found a passivated form over 0.1 eV lower in r²SCAN for 21, by up to 3.44 eV (74% of its binding energy). In 69 cases, VASP's r²SCAN binding energy on the same structures differed by 0.03 eV on average (0.5%).", "notes": ["The stack was built round an H atom at this site, so a larger passivant may have less room than one that was there as the insulator grew.", "In each charge the search preferred forms in which the passivant stays as a cap on that atom. One with other bonds can be lower.", "The lone interstitial: In HSE06's charge +1 it brings the new bonds Si57–F232 and Si65–F232. In HSE06's charge −1 it brings the new bond Si65–F232.", "Bare: At a level outside the gap of Si₀.₇₅Ge₀.₂₅, one of the two charges would in time give its carrier to those bands. It stays at the defect here, since this thin cell's gap is wider or its own atoms hold it.", "With the passivant: No other charge was run, as no form had an orbital at the defect that could take one in that range. This cell can't show a shallow level."], "conventions": "Edges, levels and orbitals count from each functional's own valence edge of Si₀.₇₅Ge₀.₂₅, where that layer comes nearest to the bare defect, though a lone interstitial inside that layer counts from the edge at its own place. A built-in field makes that edge vary with depth, which moves any energy that changes the charge. A binding energy is what it takes to remove the passivant, and a reaction energy is negative where passivation gives energy off. An energy at an edge or at mid-gap has the Fermi level there in Si₀.₇₅Ge₀.₂₅, and each defect in its lowest held charge. Atoms keep their numbers in the clean stack, added ones follow those, and z runs across the layers. Each near atom is at its periodic image nearest the defect, so a bond may cross the cell's edge. An IAO charge is an atom's charge in our DFT code's intrinsic atomic orbitals.", "band_edges_eV": {"HSE06": {"Si₀.₇₅Ge₀.₂₅": {"valence": 0.0, "conduction": 0.9}, "amorphous SiO₂": {"valence": -3.81, "conduction": 3.66}}, "HISS": {"Si₀.₇₅Ge₀.₂₅": {"valence": 0.0, "conduction": 1.16}, "amorphous SiO₂": {"valence": -4.32, "conduction": 4.23}}, "TASK": {"Si₀.₇₅Ge₀.₂₅": {"valence": 0.0, "conduction": 0.82}, "amorphous SiO₂": {"valence": -3.56, "conduction": 4.94}}, "r²SCAN": {"Si₀.₇₅Ge₀.₂₅": {"valence": 0.0, "conduction": 0.55}, "amorphous SiO₂": {"valence": -3.21, "conduction": 3.16}}, "G₀W₀ from HSE06, in the bulk crystal, on HSE06's scale, with no like correction to the defect's levels": {"known_error": "G₀W₀'s edges aren't shown to be better than the hybrids'. It has no vertex terms or vibrations, its gap of Si is 1.41 eV, or 26% over the 1.12 measured at room temperature, and a start from r²SCAN made seven crystals' gaps 6 to 15% narrower.", "Si₀.₇₅Ge₀.₂₅": {"valence": -0.55, "conduction": 0.61}}}, "binding_energy_eV": {"against a free F atom": {"with both in charge 0": {"HSE06": 5.61, "HISS": 5.72, "r²SCAN": 5.75}, "at the valence edge": {"HSE06": 5.61, "HISS": 5.72, "r²SCAN": 5.75}, "at mid-gap": {"HSE06": 5.61, "HISS": 5.72, "r²SCAN": 5.75}, "at the conduction edge": {"HSE06": 5.36, "HISS": 5.53, "r²SCAN": 5.61}}, "against interstitial F, as found at one place 9.5 Å into the Si₀.₇₅Ge₀.₂₅": {"at the valence edge, where HSE06 gives that the charge +1": {"HSE06": 2.7, "r²SCAN": 2.84}, "at mid-gap, where HSE06 gives that the charge +1": {"HSE06": 3.15, "r²SCAN": 3.11}, "at the conduction edge, where HSE06 gives that the charge −1": {"HSE06": 2.64, "r²SCAN": 2.77}}}, "reaction_energy_at_mid-gap_eV": {"exchanging atoms with F₂ molecules": {"HSE06": -4.84, "HISS": -5.07, "r²SCAN": -4.9}, "from HF, giving off 1/2 H₂": {"HSE06": -1.93, "HISS": -2.03, "r²SCAN": -2.08}}, "effect on the gap of Si₀.₇₅Ge₀.₂₅": {"bare, it has a deep level in the gap; with the passivant, it is neutral across the gap": ["HSE06", "HISS", "r²SCAN"]}, "lowest_held_charges_as_the_Fermi_level_rises_through_that_gap": {"bare": {"HSE06": ["0", "−1"], "HISS": ["0", "−1"], "TASK": ["0", "−1"], "r²SCAN": ["0", "−1"]}, "passivated": {"HSE06": ["0"], "HISS": ["0"], "r²SCAN": ["0"]}}, "charge_transition_levels_eV": {"bare": {"+1/0": {"HSE06": -0.16, "HISS": -0.1, "TASK": -0.45, "r²SCAN": -0.32}, "0/−1": {"HSE06": 0.64, "HISS": 0.97, "TASK": 0.39, "r²SCAN": 0.41}}, "passivated": "No deep level was found."}, "agreement_of_the_functionals": {"spread_of_the_binding_energy_at_mid-gap": "0.14 eV, or 2% of HSE06's binding energy", "all_give_the_reaction_with_the_elements_one_sign": true, "all_give_one_effect_on_the_gap": true}, "bare_at_mid-gap_in_HSE06": [{"charge": "0", "net_spin_moment_mu_B": 1, "atoms": [{"atom": "Si110", "bonds_angstrom": {"Si120": 2.324, "Si111": 2.335, "Si99": 2.339}, "bond_angles_degrees": [110.1, 111.2, 112.5], "iao_charge": -0.1, "iao_charge_in_the_clean_stack": 0.02}], "largest_move_of_a_host_atom_angstrom": {"within 5 Å": 0.07, "beyond": 0.01}, "hirshfeld_spins": {"Si110": 0.57}, "hyperfine_couplings_MHz": [{"atom": "Si110", "isotope": "Si-29", "isotropic": -248.7, "principal_values": [-385.0, -181.1, -180.0]}, {"atom": "Si98", "isotope": "Si-29", "isotropic": -34.4, "principal_values": [-44.4, -30.1, -28.7]}, {"atom": "Si102", "isotope": "Si-29", "isotropic": -27.4, "principal_values": [-37.2, -23.0, -21.8]}, {"atom": "Si111", "isotope": "Si-29", "isotropic": 8.2, "principal_values": [0.9, 11.2, 12.7]}], "localised_orbitals": [{"eV": 1.01, "spin": "down", "filling": 0.0, "share_on_the_near_atoms": 0.74, "largest_shares": {"Si110": 0.4}}], "included_correction_for_periodic_images_eV": 0.0}], "passivated_in_HSE06": [{"charge": "0", "net_spin_moment_mu_B": 0, "atoms": [{"atom": "F232", "bonds_angstrom": {"Si110": 1.617}, "iao_charge": -0.54}, {"atom": "Si110", "bonds_angstrom": {"F232": 1.617, "Si120": 2.341, "Si111": 2.348, "Si99": 2.366}, "bond_angles_degrees": [107.0, 109.2, 109.3, 109.3, 110.1, 111.8], "iao_charge": 0.57, "iao_charge_in_the_clean_stack": 0.02}], "new_bonds_angstrom": {"Si110–F232": 1.62}, "largest_move_of_a_host_atom_angstrom": {"within 5 Å": 0.04, "beyond": 0.02}, "included_correction_for_periodic_images_eV": 0.0, "near_atoms_angstrom": {"F232": [-0.49, 0.0, 0.64], "Si110": [0.5, 0.0, -0.64], "Si99": [-0.87, -0.01, -2.57], "Si120": [1.81, 1.94, -0.59], "Si111": [1.81, -1.94, -0.61], "O179": [2.75, 1.93, 0.76], "O186": [-2.63, 2.19, 0.68], "O170": [2.79, -2.0, 0.71], "O227": [-0.53, -3.43, 0.93], "O197": [-2.82, -2.15, 0.81], "Si115": [0.34, -3.75, -0.43], "O223": [-0.57, -0.07, 3.8], "O182": [-1.17, 2.34, 2.87], "Si157": [-1.74, 3.16, 1.62], "Si154": [-1.88, -3.06, 1.77], "O222": [-1.7, -2.25, 3.14], "Si136": [-0.31, 1.51, 3.93], "Si98": [3.09, 1.91, -2.57], "Si102": [3.1, -1.89, -2.57]}}], "run_times": ["r²SCAN relaxation in our DFT code, 30 runs (230 to 232 atoms): 51 to 636 s each on 16 vCPUs (AMD EPYC, Intel Xeon).", "search of the defect's forms with the learned potential PET-MAD, 5 runs (230 to 232 atoms): 161 to 374 s each on 16 vCPUs (AMD EPYC, Intel Xeon).", "r²SCAN single point with a search for lower states in our DFT code, 10 runs (230 to 232 atoms): 142 to 342 s each on 16 vCPUs (AMD EPYC, Intel Xeon, Intel Xeon Platinum 8488C).", "r²SCAN rough single points on the proposed forms in our DFT code, 10 runs (230 to 232 atoms): 33 to 318 s each on 16 vCPUs (AMD EPYC, AMD EPYC 9755, Intel Xeon).", "HSE06 relaxation in our DFT code, 6 runs (231 to 232 atoms): 279 to 1,195 s each on 16 vCPUs (AMD EPYC, Intel Xeon).", "HSE06 single point with a search for lower states in our DFT code, 4 runs (230 to 231 atoms): 30 to 44 s each on one H200.", "HSE06 relaxation in our DFT code, 3 runs (230 atoms): 17 to 22 s each on one H200.", "HISS single point with a search for lower states in our DFT code, 4 runs (230 to 231 atoms): 48 to 68 s each on one H200.", "TASK single point with a search for lower states in our DFT code, 4 runs (230 to 231 atoms): 124 to 371 s each on 16 vCPUs (AMD EPYC, Intel Xeon).", "relaxations with a learned potential, and not DFT, 8 runs (231 to 232 atoms): 5 to 12 s each on one shared H100.", "HSE06 single point with a search for lower states in our DFT code, 4 runs (231 to 232 atoms): 584 to 1,806 s each on 32 vCPUs (AMD EPYC, Intel Xeon).", "HISS single point with a search for lower states in our DFT code (231 atoms): 1,644 s on 32 vCPUs (Intel Xeon)."]}